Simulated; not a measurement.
{"film": "amorphous In–Ga oxide (In:Ga = 1:5)", "defect": "an oxygen vacancy", "method": "Plane-wave PAW DFT in VASP 6.6.1, with the potentials In_d, Ga_d_GW, Zn, O and H, at 450 eV, in a periodic amorphous cell of about 72 metal atoms, made self-consistent at the one k-point (¼, ¼, ¼). Each run begins with a rough one in PBEsol, which in a charged cell gives a BRMIX warning, as it starts from neutral atoms. Every run is a single point at a structure that r²SCAN relaxed in our DFT code, in a cell that a learned potential had quenched. A defect's structure is a minimum from a search about one site. It needn't be the lowest there, nor its charge the stable one. The cell has one defect for about 100 O, and a uniform background cancels any charge. Its O are matched to the perfect film's by the least movement, which also names any vacant site, and a distance from the defect is from the nearest of that site and its H. The O K edge is the absorption of X-rays by one O's 1s electron, in the dipole approximation, as the mean of three polarisations. The cell is made self-consistent, without spin, with a whole 1s electron or half of one taken from that O and from the cell, in the meta-GGA r²SCAN or LAK. With that density held, the empty levels are found at four special k-points. A line's energy is its level, plus the cost in total energy of the whole hole in the same functional, plus one constant for each method, which puts crystalline ZnO's highest peak at 537.6 eV, the median of seven published spectra, which span 1.1 eV. Lines are Gaussians, 1 eV wide at half height, and there are no vibrations or excitations of a second electron. Everything is for 528 to 548 eV. The edge is where the cross-section first reaches 0.25 Mb, the mean energy is weighted by it, and a peak is a maximum that stands out by 3% of the highest. An initial-state shift is the depth of r²SCAN's 1s level with no hole, less the mean in the perfect cell. For that, the levels of the half of the atoms that lie furthest from the defect are aligned with the perfect cell's. The O is the hydroxyl's, or at a vacancy the one within 4 Å whose level the vacancy changes most, up or down. It's compared with the O at the same site of the perfect film. A film's spectrum would be the mean over all its O. The initial-state shifts aren't corrected for the charged defect's periodic images or background. In, Ga and Zn count as bonded to O within 2.65, 2.35 and 2.5 Å, and to H within 2.45, 2.2 and 2.25, and H to O within 1.3.", "film's_making": "The film is modelled by 8 cubic, periodic and stoichiometric cells of 180 atoms, with no surface and no hydrogen of their own. A learned potential cooled each from a melt, at 10 K/ps from 1,900 to 700 K, at no pressure. r²SCAN relaxed the cells to zero pressure, though a cube keeps a shear stress of about 1 GPa, and aged them: it put a vacancy (neutral, and +2) or a proton at each O, or a hydride beside each metal atom, relaxed, undid that and relaxed again, and kept any form that was over 0.04 eV lower with no O–O or metal–metal bond. A wider search can still find lower ones. A sputtered or ALD film isn't made so, and its structure may differ.", "known_errors": "At three sites in r²SCAN with a whole hole, a 3×3×3 mesh in place of the four k-points changed the cross-section by 1% on average, and moved the edge and peaks by at most 0.1 eV, though a faint peak can come or go. No larger cell was tried, and no second code has repeated a spectrum.", "lab_check": "Six measured peaks of crystalline β-Ga₂O₃, In₂O₃ and Mg(OH)₂ were compared with our nearest ones. On the scale that we had fixed beforehand, from the highest peaks of ZnO and MgO, r²SCAN's with a whole hole were 1.0 eV off on average, or 30% of the peaks' spacing, which misses our bar of 15%. That matched different peaks of MgO, so after seeing the spectra we set the scale here on ZnO alone. On it the miss is 0.5 eV (15%) with a whole hole in either functional, which is no fresh test. Half a hole does as well on the oxides, but gives no separate first peak in the hydroxide. The heights weren't checked, and we found no measured spectrum of a film like these or of a defect.", "series": "O K edges: oxygen vacancies in amorphous In–Ga oxide (In:Ga = 1:5)", "cell": {"name": "cell 1, site 151", "atoms_with_no_defect": "In12 Ga60 O108", "side_Å": 12.97, "film's_density_g/cm³": 5.5}, "charge": "+2", "metals_about_the_vacant_site_in_the_perfect_film": "Ga3", "atoms_within_4_Å_of_the_defect_or_described_below,_by_their_numbers_in_this_cell,_xyz_in_Å": "the vacant site: 0.00 0.00 0.00; O 176: -0.06 0.86 1.33; Ga 71: -0.87 -1.20 1.31; Ga 55: 1.10 1.75 0.17; O 168: 0.79 -1.86 0.72; Ga 58: -1.90 -0.30 -1.59; O 79: -1.97 -1.65 -0.20; O 154: -0.41 -1.40 -2.28; O 76: -2.53 1.05 -0.36; O 170: 0.03 2.57 -1.22; O 165: 2.59 1.26 -0.71; In 3: 1.22 -2.50 -1.19; O 98: -2.05 -0.29 2.49; Ga 56: -1.80 2.66 -0.87; Ga 46: -1.19 1.35 2.80; O 118: -1.37 1.15 -2.86; O 92: 2.21 -1.37 -2.57; Ga 57: 2.39 -2.52 1.47; Ga 51: 0.13 2.27 -3.08; O 85: -0.95 -2.75 2.55; Ga 49: 0.77 -0.73 -3.73; O 133: 1.61 3.40 0.95", "O": "atom 133", "is": "the most changed O within 4 Å", "neighbours_(and_how_many_O_each_metal_has)": "Ga at 1.90 Å (4 O), Ga at 1.93 Å (4 O), Ga at 1.98 Å (4 O)", "from_the_defect_Å": 3.88, "in_the_perfect_film": "Ga at 1.86 Å (4 O), Ga at 2.03 Å (5 O), Ga at 2.13 Å (5 O), Ga at 2.17 Å (5 O)", "moved_from_there_Å": 0.39, "initial-state_shift_in_r²SCAN_eV": 0.87, "of_which_the_change_from_the_perfect_film_eV": 0.76, "absorption_in_the_perfect_film": {"cross-section_in_Mb_at_every_0.5_eV_from_528_eV": {"r²SCAN, whole hole": "0.00 0.00 0.00 0.00 0.00 0.00 0.00 0.02 0.05 0.14 0.36 0.78 1.21 1.38 1.24 0.96 0.79 0.72 0.67 0.71 0.85 0.86 0.72 0.63 0.63 0.68 0.68 0.56 0.44 0.36 0.32 0.32 0.30 0.32 0.36 0.39 0.41 0.38 0.34 0.33 0.33", "r²SCAN, half a hole": "0.00 0.00 0.00 0.00 0.00 0.00 0.01 0.04 0.09 0.17 0.35 0.62 0.90 1.15 1.25 1.10 0.97 0.92 0.83 0.87 1.01 1.02 0.92 0.85 0.85 0.93 0.87 0.73 0.58 0.48 0.43 0.38 0.39 0.42 0.45 0.48 0.46 0.42 0.39 0.39 0.39", "LAK, whole hole": "0.00 0.00 0.00 0.00 0.00 0.00 0.00 0.02 0.06 0.16 0.38 0.78 1.16 1.32 1.20 0.95 0.78 0.69 0.63 0.66 0.80 0.82 0.70 0.62 0.60 0.62 0.65 0.54 0.44 0.36 0.32 0.32 0.30 0.32 0.36 0.38 0.38 0.36 0.33 0.33 0.33"}, "peaks_in_eV_(and_Mb)": {"r²SCAN, whole hole": "534.5 (1.38), 538.3 (0.88), 540.8 (0.70), 546.0 (0.41)", "r²SCAN, half a hole": "534.9 (1.26), 538.2 (1.04), 540.6 (0.93), 545.5 (0.48)", "LAK, whole hole": "534.5 (1.32), 538.3 (0.84), 540.8 (0.65), 545.8 (0.39)"}, "edge_eV": {"r²SCAN, whole hole": 532.81, "r²SCAN, half a hole": 532.77, "LAK, whole hole": 532.75}, "mean_energy_eV": {"r²SCAN, whole hole": 538.72, "r²SCAN, half a hole": 539.08, "LAK, whole hole": 538.7}}, "absorption_with_the_defect": {"cross-section_in_Mb_at_every_0.5_eV_from_528_eV": {"r²SCAN, whole hole": "0.00 0.00 0.00 0.00 0.00 0.00 0.00 0.01 0.03 0.10 0.28 0.70 1.29 1.55 1.27 0.90 0.83 0.89 0.77 0.65 0.75 0.95 0.95 0.73 0.62 0.54 0.47 0.45 0.40 0.35 0.33 0.32 0.30 0.27 0.27 0.30 0.32 0.34 0.34 0.34 0.38", "r²SCAN, half a hole": "0.00 0.00 0.00 0.00 0.00 0.00 0.00 0.02 0.05 0.12 0.26 0.53 0.90 1.19 1.27 1.23 1.18 1.10 0.88 0.73 0.83 1.05 1.15 1.08 0.96 0.80 0.71 0.59 0.50 0.46 0.45 0.41 0.36 0.34 0.35 0.37 0.39 0.38 0.37 0.39 0.43", "LAK, whole hole": "0.00 0.00 0.00 0.00 0.00 0.00 0.00 0.01 0.04 0.11 0.31 0.74 1.28 1.47 1.19 0.88 0.86 0.86 0.70 0.61 0.70 0.88 0.91 0.74 0.62 0.51 0.45 0.43 0.39 0.35 0.33 0.32 0.30 0.27 0.27 0.29 0.32 0.34 0.34 0.34 0.37"}, "peaks_in_eV_(and_Mb)": {"r²SCAN, whole hole": "534.4 (1.55), 536.4 (0.89), 538.7 (0.99)", "r²SCAN, half a hole": "535.0 (1.27), 538.9 (1.15)", "LAK, whole hole": "534.4 (1.48), 538.8 (0.93)"}, "edge_eV": {"r²SCAN, whole hole": 532.94, "r²SCAN, half a hole": 532.97, "LAK, whole hole": 532.9}, "mean_energy_eV": {"r²SCAN, whole hole": 538.54, "r²SCAN, half a hole": 538.95, "LAK, whole hole": 538.54}}, "change_from_the_perfect_film_eV": {"edge": {"r²SCAN, whole hole": 0.14, "r²SCAN, half a hole": 0.2, "LAK, whole hole": 0.14}, "mean energy": {"r²SCAN, whole hole": -0.17, "r²SCAN, half a hole": -0.14, "LAK, whole hole": -0.17}}, "run_times": ["r²SCAN ground state, with core levels and field gradients, in VASP, 2 runs (179 to 180 atoms): 567 to 590 s each on 16 vCPUs (Intel Xeon).", "r²SCAN single point with a core hole, and its absorption at that density, in VASP, 2 runs (179 to 180 atoms): 2,513 to 4,833 s each on 16 vCPUs (AMD EPYC, Intel Xeon).", "r²SCAN single point with half a core hole, and its absorption at that density, in VASP, 2 runs (179 to 180 atoms): 2,646 to 3,776 s each on 16 vCPUs (AMD EPYC, Intel Xeon).", "LAK single point with a core hole, and its absorption at that density, in VASP, 2 runs (179 to 180 atoms): 1,581 to 2,644 s each on 16 vCPUs (AMD EPYC, Intel Xeon).", "LAK ground state, with core levels and field gradients, in VASP, 2 runs (179 to 180 atoms): 637 to 967 s each on 16 vCPUs (AMD EPYC)."]}